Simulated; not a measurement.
{"formula": "Pd5BiSe2", "space_group": "I4/mmm", "property": "orbital make-up of the electronic states", "method": {"name": "r²SCAN+rVV10, with Löwdin's projections of the states", "program": "our DFT code", "known_error": "In our tests on 61 crystals, our DFT code and VASP agreed within 0.05 eV on a centre and 1 point on a share nine times in ten, but another choice of orbitals often changes a share by 10 to 60% of itself, and typically moves a centre by 0.1 eV, or by 0.3 for an early metal's d and 0.7 for a metal's p."}, "notes": ["Our DFT code projects the states on free atoms' orbitals, made orthogonal by Löwdin's method, and our own script averages over energy, so counts and shares are approximate.", "A shell's centre is the mean energy of the middle 80% of its filled states, over all its element's atoms, and its marks are the means around their 10% and 90% points. Its count includes its share of the bonds, so a formally empty shell has one too.", "Energies are from the Fermi level, and states are counted down to −12 eV, or −17 for Bi 6s, Bi 6p and Se 4p. A shell may have gaps between its marks, so its centre is a mean and needn't be a level. Weight in a distant band can pull a mark far out, and the centre too.", "Densities of states are of both spins, and are converged to about 5%, except beside narrow peaks and in dips. Those at the Fermi level are averaged over about 0.1 eV, so beside a steep edge they take in its tail.", "The rest of the states lies in shells that aren't named, such as most elements' outer s, or in no orbital, as between the atoms. Most metals' empty p shells aren't projected on, so their neighbours' counts and shares take in part of that weight.", "These states are calculated without spin–orbit coupling, which would split Bi 6p and Se 4p."], "values": {"filled_shells": {"Pd 4d": {"electrons_per_atom": 9.2, "centre_eV": -3.1, "lower_mark_eV": -5.2, "upper_mark_eV": -1.4}, "Bi 6s": {"electrons_per_atom": 1.8, "centre_eV": -11.36, "lower_mark_eV": -12.6, "upper_mark_eV": -2.1}, "Bi 6p": {"electrons_per_atom": 3.0, "centre_eV": -4.68, "lower_mark_eV": -6.3, "upper_mark_eV": -1.1}, "Se 4p": {"electrons_per_atom": 4.3, "centre_eV": -3.98, "lower_mark_eV": -6.0, "upper_mark_eV": -0.9}}, "states_at_the_fermi_level_per_eV_per_atom": 0.48, "mean_states_per_eV_per_atom_in_ranges_from_the_fermi_level": {"−1.5 to 0 eV": 0.59, "−0.3 to 0 eV": 0.61, "0 to 0.3 eV": 0.47, "0 to 1.5 eV": 0.51}, "shares_at_the_fermi_level_percent": {"Pd 4d": 50, "Se 4p": 31, "Bi 6p": 11, "Bi 6s": 1, "the rest": 7}, "states_at_the_fermi_level_per_eV_per_atom_of_its_element": {"Pd 4d": 0.38, "Bi 6s": 0.037, "Bi 6p": 0.41, "Se 4p": 0.59}}, "structure": {"cell": {"a": 4.156, "c": 17.488}, "sites": [["Pd", "2a", 0, 0, 0], ["Pd", "8g", 0, 0.5, 0.1131], ["Bi", "2b", 0, 0, 0.5], ["Se", "4e", 0, 0, 0.1898]], "relaxed_in": "r²SCAN+rVV10", "starting_structure": "a calculated one from the Alexandria database"}, "ground_state": {"method": "r²SCAN+rVV10", "program": "our DFT code", "energy_above_hull_meV_per_atom": 49, "magnetic_order": "none"}, "notes_on_the_results": {"notes": ["Within 1.5 eV of the Fermi level the density of states, per eV and atom and averaged over about 0.1 eV, is highest (1.32) at the lower end of that range. Within 1.5 eV of the Fermi level it is lowest (0.12) at the upper end of that range."]}, "run_times": {"this_property": ["Our DFT code, r²SCAN+rVV10 single point with density of states (8 atoms, 9×9×9 k-mesh, 16×16×16 k-mesh for the density of states): 25 s on 16 vCPUs (AMD EPYC)."]}}